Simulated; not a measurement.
{"formula": "LaCuAs2", "space_group": "I4/mmm", "property": "plasma frequency and Fermi velocity", "method": {"name": "r²SCAN", "program": "The DFT code and BoltzTraP2 26.3.1", "known_error": "In our tests on 28 metals, its plasma frequencies missed the measured ones by 13% in the median and were mostly too high, most of all in the magnets Fe and FeSn, at 1.7 and 2.6 times the measured."}, "notes": ["BoltzTraP2 interpolated the bands from 918 irreducible k-points. The sums over the Fermi surface are at 300 K, without spin–orbit coupling. The plasma frequency is Drude's, unscreened. All electrons are taken to have one mean free path λ, which isn't calculated. Correlations that make electrons heavier are left out."], "values": {"plasma_frequency_eV": 4.83, "rms_fermi_velocity_1e5_m_per_s": 9.61, "resistivity_times_mean_free_path_1e-16_ohm_m2": 22.5, "lowest_plasma_frequency_eV": 0.89, "highest_plasma_frequency_eV": 5.89, "resistivity_times_mean_free_path_along_best_axis_1e-16_ohm_m2": 15.2, "resistivity_times_mean_free_path_along_worst_axis_1e-16_ohm_m2": 439}, "structure": {"cell": {"a": 4.015, "c": 20.692}, "sites": [["La", "4e", 0, 0, 0.1185], ["Cu", "4d", 0, 0.5, 0.25], ["As", "4c", 0, 0.5, 0], ["As", "4e", 0, 0, 0.321]], "relaxed_in": "r²SCAN", "starting_structure": "a calculated one from the Alexandria database"}, "ground_state": {"method": "r²SCAN", "program": "dft", "energy_above_hull_meV_per_atom": 7, "magnetic_order": "none"}, "notes_on_the_results": {"notes": ["The plasma frequency is 5.89 eV in the ab plane and 0.89 along c, with a root mean square of 4.83. On their own k-mesh, these sums have 0.20 states per eV and atom at the Fermi level.", "The resistivity times λ is 15.2 × 10⁻¹⁶ Ω m² in the ab plane and 439 along c, with a harmonic mean of 22.5.", "The remaining notes are on the crystal's structure and ground state.", "The crystal lies 7 meV per atom above another structure of this formula, one built by analogy in space group Fmm2."]}, "run_times": {"this_property": ["r²SCAN single point with band energies (8 atoms, 256 k-points, bands at 60 k-points): 27 s on 4 vCPUs (Intel Xeon).", "r²SCAN single point with band energies, 6 runs (8 atoms, 256 k-points): from 9 s to 23 s (both of those: bands at 320 k-points) on 16 vCPUs, summing to 93 s.", "BoltzTraP2, band interpolation and Boltzmann transport, 4 runs (8 atoms, 5 bands): from 6 s (60 irreducible k-points) to 11 s (918 irreducible k-points) on 4 vCPUs (Intel Xeon), summing to 32 s.", "Together these used 29 vCPU-minutes."]}}